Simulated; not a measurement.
{"formula": "CaMg2S3", "space_group": "P-3m1", "property": "lattice thermal conductivity", "of": {"temperature_K": 600}, "method": {"name": "the phonons' Boltzmann equation with three-phonon, four-phonon and isotope scattering, and wave-like tunnelling between branches, on forces from r²SCAN", "program": "The DFT code, phono3py 4.13 and FourPhonon 1.3, with our own scripts for the force constants", "known_error": "In our test of r²SCAN near 300 K on 44 crystals that are bonded in three dimensions, it lay typically 13% above single crystals' measured values and 50% above polycrystals', and one in ten was off by a factor of 2."}, "notes": ["Ca and Mg are ordered here on sites with like surroundings, over which a real sample may mix them at random. The conductivity is the ordered model's. Scattering by disorder is left out, so the disordered alloy's may be several times lower, above all where it mixes unlike masses.", "The conductivity is a mean over directions, for the perfect lattice as it is at 0 K, whether or not that survives to this temperature.", "The force constants were fitted to the forces in 124 randomly displaced supercells, with Born charges found by perturbation theory with r²SCAN.", "The strongest bonds set the cubic forces' share, which says little of a loosely held atom.", "The carriers' medians are weighted by the heat that each mode carries, and that of the free path needn't be the product of the other two. These medians follow whichever modes still carry the heat, so more scattering can raise them.", "Branches are counted from the lowest at each wavevector.", "The phonons' mesh has 2,023 wavevectors, and a listed mode's share of the heat is that of all its equivalent wavevectors together. The modes nearest Γ also stand for the longer waves that the mesh misses, so their shares, and those of the lowest frequencies, depend on the mesh. The four-phonon rates are sampled at random, so the lifetime and share of a mode that is scattered mostly that way can be far off.", "Tunnelling between branches is in the conductivity, and is left out of the shares of the heat and of the medians.", "An element's sites are numbered in the order in which the structure lists them.", "Wavevectors q are in the reciprocal axes of the conventional cell.", "The remaining notes are on the crystal's structure and ground state.", "The gap in r²SCAN is typically 20 to 30% too narrow, by our tests."], "caution": "Some of these results are doubtful; see the notes after them.", "structure": {"cell": {"a": 3.796, "c": 9.31}, "sites": [["Ca", "1a", 0, 0, 0], ["Mg", "2d", "1/3", "2/3", 0.3408], ["S", "1b", 0, 0, 0.5], ["S", "2d", "1/3", "2/3", 0.815]], "relaxed_in": "r²SCAN", "starting_structure": "a calculated one from the Open Quantum Materials Database"}, "values": {"conductivity_W_per_m_K": 3.9, "conductivity_by_axis_W_per_m_K": {"a": 3.9, "b": 3.9, "c": 4.1}, "isotopically_pure_conductivity_W_per_m_K": 4.0, "conductivity_in_100_nm_grains_W_per_m_K": 3.4, "conductivity_by_axis_within_one_100_nm_grain_W_per_m_K": {"a": 3.4, "b": 3.4, "c": 3.3}, "frequency_below_which_heat_is_carried_in_100_nm_grains_cm-1": {"50%": 133, "90%": 259}, "percent_of_heat_by_the_lowest_three_branches_in_100_nm_grains": 55, "lattice_thermal_diffusivity_mm2_per_s": 1.9, "isochoric_heat_capacity_MJ_per_m3_K": 2.09, "heat_carriers": {"median_free_path_nm": 6.0, "median_speed_km_per_s": 3.4, "median_lifetime_ps": 1.9, "percent_of_heat_capacity_that_carries_half_the_heat": 3.6}, "frequency_below_which_heat_is_carried_cm-1": {"50%": 121, "90%": 244}, "percent_of_heat_by_frequency_cm-1": {"0 to 50": 19, "50 to 100": 21, "100 to 150": 28, "150 to 200": 15, "200 to 250": 8, "250 to 300": 5, "over 300": 4}, "percent_of_heat_by_branch": {"1": 21, "2": 20, "3": 21, "4": 6, "5": 7, "6": 3, "7 to 18": 22}, "modes_that_carry_the_most_heat": [{"branch": 1, "at": "q = (1/17, 0, 1/7)", "equivalent_wavevectors": 6, "frequency_cm-1": 33, "speed_km_per_s": 4.1, "lifetime_ps": 55, "percent_of_heat": 4.3}, {"branch": 3, "at": "q = (0, 0, 1/7)", "equivalent_wavevectors": 2, "frequency_cm-1": 37, "speed_km_per_s": 7.2, "lifetime_ps": 31, "percent_of_heat": 2.8}, {"branch": 2, "at": "q = (1/17, 0, 1/7)", "equivalent_wavevectors": 6, "frequency_cm-1": 33, "speed_km_per_s": 4.1, "lifetime_ps": 31, "percent_of_heat": 2.5}, {"branch": 3, "at": "q = (1/17, 0, 0)", "equivalent_wavevectors": 6, "frequency_cm-1": 42, "speed_km_per_s": 7.0, "lifetime_ps": 7.7, "percent_of_heat": 2.2}, {"branch": 3, "at": "q = (0, 1/17, 1/7)", "equivalent_wavevectors": 6, "frequency_cm-1": 56, "speed_km_per_s": 7.0, "lifetime_ps": 7.2, "percent_of_heat": 1.7}, {"branch": 2, "at": "q = (0, 1/17, 2/7)", "equivalent_wavevectors": 6, "frequency_cm-1": 50, "speed_km_per_s": 4.1, "lifetime_ps": 23, "percent_of_heat": 1.5}, {"branch": 2, "at": "q = (0, 1/17, 1/7)", "equivalent_wavevectors": 6, "frequency_cm-1": 33, "speed_km_per_s": 4.2, "lifetime_ps": 12, "percent_of_heat": 1.0}, {"branch": 1, "at": "q = (2/17, 1/17, 1/7)", "equivalent_wavevectors": 12, "frequency_cm-1": 68, "speed_km_per_s": 3.8, "lifetime_ps": 9.2, "percent_of_heat": 0.9}], "heat_capacity_weighted_anharmonic_linewidth_percent_of_frequency": 4.0, "that_linewidth_without_four_phonon_scattering_percent": 2.0, "cubic_forces_at_classical_thermal_displacements_percent_of_harmonic": 26, "four_phonon_percent_of_heat_carrying_phonons_scattering": 25, "tunnelling_percent_of_conductivity": 13}, "ground_state": {"method": "r²SCAN", "program": "dft", "energy_above_hull_meV_per_atom": 28, "magnetic_order": "none"}, "notes_on_the_results": {"notes": ["The conductivity would be 56% higher without four-phonon scattering, and 1% higher in the relaxation-time approximation. The rise without four-phonon scattering is more than those collisions' share suggests, partly since it rests on modes with little other scattering, which are sampled coarsely.", "Our own correction for the longest sound waves, which phono3py's mesh samples poorly, gives 6% of the conductivity.", "The grains' walls are taken to scatter every phonon. The conductivity in grains includes 0.53 W/(m K) of tunnelling, which was calculated again with the walls' scattering added to the modes' widths. The values by axis within one grain include tunnelling.", "Tunnelling isn't calculated again for the mean values without four-phonon scattering and with one isotope of each element, but is held at 0.53 W/(m K).", "By the fitted force constants, the lowest optical mode at Γ is 130 cm⁻¹, moving the atoms mostly perpendicular to c, with 54% of its kinetic energy on S (43% on S1 and 10% on S2), 33% on Ca and 13% on Mg; and the lowest mode of the waves that double the cell, at A, is 70 cm⁻¹, moving the atoms mostly perpendicular to c, with 46% of its kinetic energy on S (46% on S2), 41% on Ca and 13% on Mg. A mode can be low because its atoms are heavy, so these shares needn't show which atom is held most loosely.", "A separate calculation of its harmonic spectrum, by frozen waves, found no imaginary mode at its own wavevectors."]}, "run_times": {"this_property": ["Drawing of randomly displaced supercells: 1 s on 4 vCPUs (AMD EPYC).", "r²SCAN single point, 118 runs: from 7 s (18 atoms, 18 k-points) to 21 s (18 atoms, 48 k-points) on 4 vCPUs (AMD EPYC), summing to 27 min.", "r²SCAN single point, 10 runs (30 atoms): from 8 s (20 k-points) to 13 s (36 k-points) on 16 vCPUs (AMD EPYC), summing to 96 s.", "r²SCAN DFPT permittivity and Born charges with their ground state (6 atoms, 72 k-points, further k-points of its own for the field's response): 20 s on 4 vCPUs (AMD EPYC).", "phono3py and FourPhonon, phonon Boltzmann transport with three-phonon scattering and randomly sampled four-phonon processes, after a fit of force constants to given forces (6 atoms, 2,023 three-phonon q-points): 3.2 min on 16 vCPUs (AMD EPYC).", "Together these used 3.1 vCPU-hours."]}}